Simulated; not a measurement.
{"formula": "Sb3AsSe6", "space_group": "P2_1/m", "property": "point defect", "of": {"defect": "Se vacancy", "site": ["Se", "2e", 0.0347, 0.25, 0.8815]}, "method": {"name": "HSE06 supercell at one k-point, with the atoms held where r²SCAN+rVV10 left them after a search in PBEsol, and corrected for its size", "program": "VASP 6.6.1, with our DFT code for the band gap and the permittivities, and pydefect 0.10.1 for the correction", "known_error": "Seven anion vacancies' levels were 0.5 eV from measured ones on average."}, "caution": "Some of these results are doubtful; see the notes after them.", "structure": {"cell": {"a": 11.885, "b": 3.915, "c": 12.497, "beta": 106.19}, "sites": [["Sb", "2e", 0.0604, 0.25, 0.3418], ["Sb", "2e", 0.4304, 0.25, 0.8607], ["Sb", "2e", 0.645, 0.25, 0.5652], ["As", "2e", 0.8254, 0.25, 0.0534], ["Se", "2e", 0.0347, 0.25, 0.8815], ["Se", "2e", 0.2438, 0.25, 0.2669], ["Se", "2e", 0.3849, 0.25, 0.0552], ["Se", "2e", 0.4249, 0.25, 0.604], ["Se", "2e", 0.7478, 0.25, 0.2128], ["Se", "2e", 0.8666, 0.25, 0.5075]], "relaxed_in": "r²SCAN+rVV10", "starting_structure": "a calculated one from the Alexandria database"}, "values": {"host_band_gap_eV": 0.39, "stable_charges": null, "transition_levels": [{"charges": "+2/0", "above_valence_band_eV": null, "below_conduction_band_eV": null}]}, "ground_state": {"method": "r²SCAN+rVV10", "program": "our DFT code", "energy_above_hull_meV_per_atom": 44, "magnetic_order": "none"}, "notes_on_the_results": {"notes": ["Charges from +4 to 0 were calculated, in a supercell of 60 atoms whose images lie 11.7 Å apart. There, at one mean-value k-point, away from Γ, VASP relaxed 16 defect structures with PBEsol, and then, with r²SCAN+rVV10, the best at each charge that the defect held. A relaxation stops, often at its first step in the second functional, once it is predicted to gain under 4 meV more in the first or 8 meV in the second, and that gain is counted. One that runs out of steps may have up to 50 meV left. The size correction (after Kumagai and Oba) uses a static permittivity taken as 22 to 86 by axis. In our DFT code's perturbation theory with r²SCAN a polar vibration is too near zero in frequency to fix the permittivity, and that vibration is taken as real and very soft. That functional gives this crystal a direct gap of only 0.32 eV, so the permittivity is a rough one, from a coarse k-mesh that avoids the points of high symmetry. Of three sites it is on the one that is lowest at a charge of +2, by 0.13 and 0.66 eV in PBEsol. Its other charges were started only there, and on another site its levels may differ. Of the six sites that Se has, only three were calculated.", "VASP then ran HSE06 on two of the defect's structures and on the perfect cell, with the atoms held. Those are the states that were stable in r²SCAN or might become so, and the hybrid hasn't tested any other charge. The valence-band top is the perfect cell's highest level, moved by r²SCAN's step from its k-point to the true top, and the gap of 0.4 eV is HSE06's by our DFT code. These values leave out spin–orbit coupling, which narrows the ground state's gap by 0.02 eV.", "As the Fermi level rises through the gap, the defect's charge seems to go from +2 to 0. (+2/0) isn't settled: at a charge of +1, not every starting structure settled in the search for a distortion that traps its electron. Whatever that state's energy, the charges +2 and 0 cross 0.24 eV above the valence-band top and 0.16 eV below the conduction-band bottom. The charge of 0 may not be stable at all, since the state at a charge of +1 may lie lower. No negative state was found to be stable in the gap.", "Counting from the valence-band top, the study from r²SCAN+rVV10's energies, in the same gap, has (+2/0) unsettled at 0.13 eV.", "At a charge of +2, its 2 nearest As (at first 2.55 Å away) move about 0.55 Å outwards. At a charge of 0, its 2 nearest As (at first 2.55 Å away) move about 0.15 Å inwards, and two As have formed a bond of 2.58 Å.", "No run was made at a negative charge, since the search stops where PBEsol shows no level of the defect's own for more electrons, so such a state isn't ruled out. Not every starting structure settled in the search for a distortion that traps an electron at a charge of +2, so a lower state at a charge of +1 may have been missed.", "The remaining notes are on the crystal's structure and ground state.", "The ground state's band edges weren't searched for again with spin–orbit coupling, so its gap with that may be too wide.", "In r²SCAN+rVV10, a gap as narrow as this crystal's is often half the real one, or less."]}, "run_times": {"this_property": ["Our DFT code, r²SCAN single point (20 atoms, 18 k-points): 20 s on 4 vCPUs (AMD EPYC).", "Our DFT code, r²SCAN single point (20 atoms, 72 k-points): 14 s on 16 vCPUs (AMD EPYC).", "Our DFT code, r²SCAN single point with band energies, 3 runs (20 atoms, 48 k-points): from 15 s (bands at 15 k-points) to 36 s (bands at 101 k-points) on 16 vCPUs (AMD EPYC), summing to 71 s.", "Our DFT code, r²SCAN single point with band energies (20 atoms, 32 k-points, bands at 4 k-points): 28 s on 4 vCPUs (AMD EPYC).", "Our DFT code, HSE06 single point with band energies, 3 runs (20 atoms, 36 k-points): from 62 min (bands at 2 k-points) to 2.8 h (bands at 10 k-points) on 32 vCPUs (AMD EPYC), summing to 6.3 h.", "Our DFT code, r²SCAN DFPT permittivity and Born charges with their ground state (20 atoms, 18 k-points): 9.6 min on 16 vCPUs (AMD EPYC).", "Our DFT code, r²SCAN DFPT Γ-point phonons with their ground state (20 atoms, 18 k-points): 53 min on 16 vCPUs (AMD EPYC).", "pydefect, finite-size charge corrections, 16 runs: 2 to 3 s each on 4 vCPUs (AMD EPYC), summing to 46 s.", "Its runs, timed or not, include those on the perfect crystal, and the semilocal search for the defect's structures."]}}